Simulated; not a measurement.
{"formula": "Na2Mn2O3", "space_group": "P4_32_12", "property": "infrared spectrum", "method": {"name": "r²SCAN+U (U = 1.7 eV on Mn), from the harmonic vibrations at Γ and the Born charges, with those charges from Berry phases, and with the electronic permittivity in HSE06", "program": "dft", "known_error": "In our tests of r²SCAN on 200 measured infrared and Raman lines of 41 crystals, half of the frequencies were within 1.6% and nine in ten within 7%, soft ones worst, but no intensity was compared with a measurement; none of those tests was on a magnet."}, "notes": ["In our tests HSE06's electronic permittivity was 5% below the measured one in MnO, and 7 to 25% below PBEsol+U's in four oxides.", "By symmetry, the optical modes are 10A1 + 11B1 + 10B2, seen in Raman spectra alone; 10A2, seen in infrared spectra alone; and 20E, seen in both Raman and infrared spectra.", "Only a few kinds of bond are examined in naming a mode's motion, so it may also stretch others.", "The lines are at their harmonic, transverse frequencies. Stability away from Γ wasn't calculated. Intensities are areas, averaged over directions and for a mole of the formula as it's written. A relative one has the largest as 100, and is null where symmetry forbids the line. Brackets give the direction of the field that is absorbed. Only the main shares of the kinetic energy are given.", "The remaining notes are on the crystal's structure and ground state.", "In our tests on oxides of divalent Mn or Ni, the gap in r²SCAN with a U was mostly too narrow, by up to 1.8 eV.", "r²SCAN+U can choose the wrong magnetic order, or give one to a crystal that really has none."], "caution": "Some of these results are doubtful; see the notes after them.", "structure": {"cell": {"a": 6.384, "c": 9.256}, "sites": [["Na", "8b", 0.0208, 0.2373, 0.3637], ["Mn", "8b", 0.0402, 0.2582, 0.8862], ["O", "4a", 0.688, 0.688, 0], ["O", "8b", 0.0047, 0.2557, 0.1077]], "relaxed_in": "r²SCAN+U (U = 1.7 eV on Mn)", "starting_structure": "a measured one from the Crystallography Open Database"}, "values": {"infrared_active_lines": 30, "strongest_line_cm-1": 316, "its_intensity_km_per_mol": 586, "total_intensity_km_per_mol": 3134, "highest_polar_longitudinal_frequency_cm-1": 640, "lines": [{"frequency_cm-1": 61, "symmetry": "B1", "relative_intensity": null, "raman_active": true, "kinetic_energy": "Mn 46%, Na 31%, O 23%"}, {"frequency_cm-1": 81, "symmetry": "B2", "relative_intensity": null, "raman_active": true, "kinetic_energy": "Mn 55%, O 25%, Na 20%"}, {"frequency_cm-1": 86, "symmetry": "A1", "relative_intensity": null, "raman_active": true, "kinetic_energy": "Mn 49%, Na 32%, O 19%"}, {"frequency_cm-1": 92, "symmetry": "A2 (∥ c)", "relative_intensity": 1, "raman_active": false, "kinetic_energy": "Mn 49%, O 30%, Na 21%"}, {"frequency_cm-1": 97, "symmetry": "E (⊥ c)", "relative_intensity": 0, "raman_active": true, "kinetic_energy": "Mn 69%, O 18%"}, {"frequency_cm-1": 120, "symmetry": "E (⊥ c)", "relative_intensity": 16, "raman_active": true, "kinetic_energy": "Na 36%, O 36%, Mn 29%"}, {"frequency_cm-1": 123, "symmetry": "B1", "relative_intensity": null, "raman_active": true, "kinetic_energy": "Mn 50%, Na 26%, O 24%"}, {"frequency_cm-1": 133, "symmetry": "B2", "relative_intensity": null, "raman_active": true, "kinetic_energy": "Na 53%, Mn 39%"}, {"frequency_cm-1": 135, "symmetry": "E (⊥ c)", "relative_intensity": 4, "raman_active": true, "kinetic_energy": "Na 52%, Mn 29%, O 20%"}, {"frequency_cm-1": 138, "symmetry": "A2 (∥ c)", "relative_intensity": 4, "raman_active": false, "kinetic_energy": "Mn 43%, Na 33%, O 24%"}, {"frequency_cm-1": 143, "symmetry": "B1", "relative_intensity": null, "raman_active": true, "kinetic_energy": "Mn 66%, O 18%, Na 16%"}, {"frequency_cm-1": 146, "symmetry": "E (⊥ c)", "relative_intensity": 0, "raman_active": true, "kinetic_energy": "Mn 64%, Na 25%"}, {"frequency_cm-1": 149, "symmetry": "A1", "relative_intensity": null, "raman_active": true, "kinetic_energy": "Mn 91%"}, {"frequency_cm-1": 150, "symmetry": "B1", "relative_intensity": null, "raman_active": true, "kinetic_energy": "Na 58%, O 31%"}, {"frequency_cm-1": 154, "symmetry": "A1", "relative_intensity": null, "raman_active": true, "kinetic_energy": "Na 46%, Mn 34%, O 20%"}, {"frequency_cm-1": 158, "symmetry": "A2 (∥ c)", "relative_intensity": 3, "raman_active": false, "kinetic_energy": "Na 51%, Mn 37%"}, {"frequency_cm-1": 160, "symmetry": "B1", "relative_intensity": null, "raman_active": true, "kinetic_energy": "Mn 56%, Na 27%, O 17%"}, {"frequency_cm-1": 162, "symmetry": "E (⊥ c)", "relative_intensity": 0, "raman_active": true, "kinetic_energy": "Na 46%, Mn 40%"}, {"frequency_cm-1": 178, "symmetry": "E (⊥ c)", "relative_intensity": 0, "raman_active": true, "kinetic_energy": "Na 46%, Mn 44%"}, {"frequency_cm-1": 181, "symmetry": "A1", "relative_intensity": null, "raman_active": true, "kinetic_energy": "Na 71%, Mn 18%"}, {"frequency_cm-1": 188, "symmetry": "B2", "relative_intensity": null, "raman_active": true, "kinetic_energy": "Mn 50%, Na 36%"}, {"frequency_cm-1": 189, "symmetry": "A2 (∥ c)", "relative_intensity": 2, "raman_active": false, "kinetic_energy": "Na 74%, Mn 20%"}, {"frequency_cm-1": 192, "symmetry": "E (⊥ c)", "relative_intensity": 2, "raman_active": true, "kinetic_energy": "Mn 44%, Na 44%"}, {"frequency_cm-1": 198, "symmetry": "E (⊥ c)", "relative_intensity": 0, "raman_active": true, "kinetic_energy": "Mn 44%, Na 35%, O 22%"}, {"frequency_cm-1": 211, "symmetry": "E (⊥ c)", "relative_intensity": 0, "raman_active": true, "kinetic_energy": "Na 66%, Mn 23%"}, {"frequency_cm-1": 224, "symmetry": "B2", "relative_intensity": null, "raman_active": true, "kinetic_energy": "Mn 51%, Na 42%"}, {"frequency_cm-1": 226, "symmetry": "A2 (∥ c)", "relative_intensity": 0, "raman_active": false, "kinetic_energy": "Mn 54%, Na 32%"}, {"frequency_cm-1": 227, "symmetry": "A1", "relative_intensity": null, "raman_active": true, "kinetic_energy": "Na 62%, Mn 31%"}, {"frequency_cm-1": 234, "symmetry": "B2", "relative_intensity": null, "raman_active": true, "kinetic_energy": "Na 69%, Mn 27%"}, {"frequency_cm-1": 252, "symmetry": "B1", "relative_intensity": null, "raman_active": true, "kinetic_energy": "O 63%, Na 36%"}, {"frequency_cm-1": 257, "symmetry": "E (⊥ c)", "relative_intensity": 0, "raman_active": true, "kinetic_energy": "Na 49%, Mn 27%, O 24%"}, {"frequency_cm-1": 261, "symmetry": "B1", "relative_intensity": null, "raman_active": true, "kinetic_energy": "Na 46%, Mn 27%, O 27%"}, {"frequency_cm-1": 267, "symmetry": "E (⊥ c)", "relative_intensity": 18, "raman_active": true, "kinetic_energy": "O 75%, Na 22%"}, {"frequency_cm-1": 275, "symmetry": "E (⊥ c)", "relative_intensity": 2, "raman_active": true, "kinetic_energy": "Na 50%, Mn 43%"}, {"frequency_cm-1": 275, "symmetry": "A1", "relative_intensity": null, "raman_active": true, "kinetic_energy": "O 79%, Na 20%"}, {"frequency_cm-1": 275, "symmetry": "B1", "relative_intensity": null, "raman_active": true, "kinetic_energy": "Na 59%, O 31%"}, {"frequency_cm-1": 275, "symmetry": "A2 (∥ c)", "relative_intensity": 23, "raman_active": false, "kinetic_energy": "Na 53%, O 42%"}, {"frequency_cm-1": 291, "symmetry": "E (⊥ c)", "relative_intensity": 6, "raman_active": true, "kinetic_energy": "Na 63%, O 29%"}, {"frequency_cm-1": 295, "symmetry": "B2", "relative_intensity": null, "raman_active": true, "kinetic_energy": "Na 66%, Mn 30%"}, {"frequency_cm-1": 311, "symmetry": "A1", "relative_intensity": null, "raman_active": true, "kinetic_energy": "Na 63%, O 25%"}, {"frequency_cm-1": 316, "symmetry": "E (⊥ c)", "relative_intensity": 100, "raman_active": true, "kinetic_energy": "O 72%, Na 23%"}, {"frequency_cm-1": 325, "symmetry": "B2", "relative_intensity": null, "raman_active": true, "kinetic_energy": "O 74%, Mn 21%"}, {"frequency_cm-1": 332, "symmetry": "A1", "relative_intensity": null, "raman_active": true, "kinetic_energy": "O 70%, Mn 29%", "motion": "stretches Mn–O"}, {"frequency_cm-1": 332, "symmetry": "A2 (∥ c)", "relative_intensity": 4, "raman_active": false, "kinetic_energy": "O 85%"}, {"frequency_cm-1": 346, "symmetry": "E (⊥ c)", "relative_intensity": 17, "raman_active": true, "kinetic_energy": "O 75%, Mn 21%"}, {"frequency_cm-1": 347, "symmetry": "B2", "relative_intensity": null, "raman_active": true, "kinetic_energy": "O 82%"}, {"frequency_cm-1": 388, "symmetry": "E (⊥ c)", "relative_intensity": 4, "raman_active": true, "kinetic_energy": "O 85%", "motion": "stretches Mn–O"}, {"frequency_cm-1": 389, "symmetry": "A2 (∥ c)", "relative_intensity": 97, "raman_active": false, "kinetic_energy": "O 82%, Mn 17%", "motion": "stretches Mn–O"}, {"frequency_cm-1": 390, "symmetry": "B1", "relative_intensity": null, "raman_active": true, "kinetic_energy": "O 85%", "motion": "stretches Mn–O"}, {"frequency_cm-1": 396, "symmetry": "A1", "relative_intensity": null, "raman_active": true, "kinetic_energy": "O 71%, Mn 28%", "motion": "stretches Mn–O"}, {"frequency_cm-1": 417, "symmetry": "B2", "relative_intensity": null, "raman_active": true, "kinetic_energy": "O 87%", "motion": "stretches Mn–O"}, {"frequency_cm-1": 429, "symmetry": "E (⊥ c)", "relative_intensity": 100, "raman_active": true, "kinetic_energy": "O 90%", "motion": "stretches Mn–O"}, {"frequency_cm-1": 451, "symmetry": "B1", "relative_intensity": null, "raman_active": true, "kinetic_energy": "O 89%", "motion": "stretches Mn–O"}, {"frequency_cm-1": 459, "symmetry": "A1", "relative_intensity": null, "raman_active": true, "kinetic_energy": "O 93%", "motion": "stretches Mn–O"}, {"frequency_cm-1": 464, "symmetry": "E (⊥ c)", "relative_intensity": 31, "raman_active": true, "kinetic_energy": "O 86%", "motion": "stretches Mn–O"}, {"frequency_cm-1": 469, "symmetry": "A2 (∥ c)", "relative_intensity": 9, "raman_active": false, "kinetic_energy": "O 86%", "motion": "stretches Mn–O"}, {"frequency_cm-1": 524, "symmetry": "E (⊥ c)", "relative_intensity": 36, "raman_active": true, "kinetic_energy": "O 90%", "motion": "stretches Mn–O"}, {"frequency_cm-1": 559, "symmetry": "B2", "relative_intensity": null, "raman_active": true, "kinetic_energy": "O 95%", "motion": "stretches Mn–O"}, {"frequency_cm-1": 568, "symmetry": "B1", "relative_intensity": null, "raman_active": true, "kinetic_energy": "O 92%", "motion": "stretches Mn–O"}, {"frequency_cm-1": 595, "symmetry": "A2 (∥ c)", "relative_intensity": 32, "raman_active": false, "kinetic_energy": "O 95%", "motion": "stretches Mn–O"}, {"frequency_cm-1": 605, "symmetry": "E (⊥ c)", "relative_intensity": 21, "raman_active": true, "kinetic_energy": "O 92%", "motion": "stretches Mn–O"}]}, "ground_state": {"method": "r²SCAN+U", "program": "dft", "energy_above_hull_meV_per_atom": 0, "magnetic_order": "antiferromagnetic"}, "notes_on_the_results": {"notes": ["The second strongest line, at 429 cm⁻¹, is 100% as strong as the strongest, so a small error could make them change places.", "The Born charges, as means over directions and each element's atoms, are 1.04 for Na, 1.95 for Mn and −2.00 for O. A line's dipole needn't follow from the mean Born charges, since their principal values run from 1.57 to 2.33 for Mn and from −3.13 to −1.24 for O.", "The remaining notes are on the crystal's structure and ground state.", "Learned potentials relaxed some other structures of this formula and put them higher, and DFT didn't calculate them, so one may still be lower.", "The lowest calculated mixture of competing phases rests on the fitted energy of Mn, with which that metal's compounds are usually off by 0.1 eV for each of its atoms, and seldom by over 0.3. Alloys and other metal-rich compounds of Mn are left out in r²SCAN+U, and one of them might lower the mixture."]}, "run_times": {"this_property": ["r²SCAN+U finite-difference Γ-point phonons with their ground state (28 atoms, 64 k-points, spin-polarised): 24 min on 16 vCPUs (Intel Xeon).", "r²SCAN+U single point with Berry-phase polarisation, 22 runs (28 atoms, 144 k-points, spin-polarised): 63 s to 3.2 min each on 16 vCPUs (Intel Xeon), summing to 45 min.", "HSE06 single point (28 atoms, 36 k-points, spin-polarised): 2.6 min on 16 vCPUs (Intel Xeon).", "HSE06 DFPT permittivity and Born charges with their ground state (28 atoms, 36 k-points, further k-points of its own for the field's response, spin-polarised): 29 min on 32 vCPUs (Intel Xeon).", "Together these used 34 vCPU-hours."]}}